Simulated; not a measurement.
{"formula": "PbC10N2H8Br2", "space_group": "C2/m", "property": "one free layer's structure and bands, and the energy to peel it off the crystal", "method": {"name": "r²SCAN+rVV10, with HSE06 for the gap that is marked so", "program": "dft", "known_error": "In our tests its exfoliation energies lay within the wide scatter of measurements for three crystals and 35% under the one measurement for a fourth, the gaps of 11 monolayers were on average a fifth narrower than tunnelling spectra give on a substrate (which itself narrows them), and the ionisation energies of three dichalcogenides were within 0.15 eV of the usual values on a substrate, so that with the narrow gaps their affinities came out 0.4 to 0.6 eV too large, while wide-gap BN's ionisation energy was 1.5 eV too small. Those tests were all without HSE06."}, "notes": ["X lies along the layer's a, and Y along its b.", "Here k is in the reciprocal vectors of the layer's cell.", "The layer's other figures leave out spin–orbit coupling.", "The shortest contact between the crystal's layers is H–Br.", "The layer was relaxed with about 14 Å of vacuum between its images, keeping its symmetry, and wasn't tested for distortions or unstable vibrations. Its cell is converged to about 0.3% by its stress, with any steps made between relaxations in fixed cells.", "The space group and the ground state are the bulk crystal's, as are the sizes of the errors in the later notes, though their warnings about the method hold for the layer too.", "The remaining notes are on the crystal's structure and ground state.", "Without spin–orbit coupling, the gap in r²SCAN+rVV10 of a halide of Tl or Pb is typically about 10% too narrow."], "caution": "Some of these results are doubtful; see the notes after them.", "structure": {"free_layer": {"layer_group_in_its_standard_setting": "p2/m11", "cell": {"a": 4.114, "b": 12.466, "gamma": 90.0}, "columns": ["element", "x", "y", "height_Å"], "atoms": [["N", 0.0, 0.2845, 0.0], ["N", 0.0, 0.7155, 0.0], ["H", 0.2402, 0.0798, -1.918], ["H", 0.2402, 0.9202, -1.918], ["H", 0.2293, 0.2771, -1.827], ["H", 0.2293, 0.7229, -1.827], ["H", 0.7707, 0.2771, 1.827], ["H", 0.7707, 0.7229, 1.827], ["H", 0.7598, 0.0798, 1.918], ["H", 0.7598, 0.9202, 1.918], ["Pb", 0.0, 0.5, 0.0], ["C", 0.132, 0.1185, -1.058], ["C", 0.132, 0.8815, -1.058], ["C", 0.127, 0.2296, -1.02], ["C", 0.127, 0.7704, -1.02], ["C", 0.0, 0.0594, 0.0], ["C", 0.0, 0.9406, 0.0], ["C", 0.873, 0.2296, 1.02], ["C", 0.873, 0.7704, 1.02], ["C", 0.868, 0.1185, 1.058], ["C", 0.868, 0.8815, 1.058], ["Br", 0.4991, 0.5, -2.176], ["Br", 0.5009, 0.5, 2.176]], "relaxed_in": "r²SCAN+rVV10"}, "bulk_crystal": {"cell": {"a": 12.064, "b": 12.419, "c": 4.135, "beta": 97.69}, "sites": [["N", "4g", 0, 0.2146, 0], ["H", "8j", 0.1475, 0.2228, 0.8], ["H", "8j", 0.1551, 0.4202, 0.7921], ["Pb", "2a", 0, 0, 0], ["C", "4g", 0, 0.4405, 0], ["C", "8j", 0.0823, 0.2701, 0.8902], ["C", "8j", 0.0856, 0.3815, 0.8858], ["Br", "4i", 0.1825, 0, 0.5722]], "relaxed_in": "r²SCAN+rVV10", "starting_structure": "a measured one from the Crystallography Open Database"}}, "values": {"exfoliation_energy_meV_per_Å2": 17.5, "exfoliation_energy_meV_per_atom": 39, "layer_band_gap_eV": 1.48, "layer_gap_is_direct": null, "layer_least_direct_gap_eV": 1.58, "layer_least_direct_gap_at": "a point 0.4 of the way from Γ to X", "layer_band_gap_hse06_eV": 2.18, "layer_band_gap_with_spin_orbit_eV": 1.46, "layer_ionisation_energy_eV": 5.34, "layer_electron_affinity_eV": 3.86, "layer_magnetic_order": "none", "layer_thickness_between_outermost_nuclei_Å": 4.35, "layer_strain_when_freed_percent": {"least": -0.5, "greatest": 0.4}, "layer_spacing_in_the_crystal_Å": 5.98, "shortest_contact_between_layers_Å": 2.81}, "ground_state": {"method": "r²SCAN+rVV10", "program": "dft", "energy_above_hull_meV_per_atom": 192, "magnetic_order": "none"}, "notes_on_the_results": {"notes": ["The layer's gap comes out indirect, with its valence top at a point near k = (0.19, 0.45) and its conduction bottom at X, but by under 0.1 eV, too little for the method to settle.", "In HSE06, by the DFT code, at the same positions and without spin–orbit coupling, the layer's gap is 2.18 eV, indirect by 0.10 eV. The crystal's gap in HSE06 is 3.02 eV.", "In the DFT code's r²SCAN+rVV10, the layer's gap is 1.46 eV with spin–orbit coupling and 1.48 eV without."]}, "run_times": {"this_property": ["r²SCAN+rVV10 single point, 6 runs (23 atoms, 60 k-points): 6 to 9 s each on 16 vCPUs (AMD EPYC), summing to 44 s.", "r²SCAN+rVV10 single point, 3 runs (23 atoms, cell with vacuum): from 17 s (8 k-points) to 23 s (12 k-points) on 4 vCPUs (AMD EPYC), summing to 61 s.", "r²SCAN+rVV10 relaxation in a fixed cell, 5 runs (23 atoms): from 13 s (12 k-points, cell with vacuum, 6 steps) to 19 s (12 k-points, cell with vacuum, 7 steps) on 16 vCPUs (AMD EPYC), summing to 73 s.", "r²SCAN+rVV10 single point with band energies, 4 runs (23 atoms, cell with vacuum): from 12 s (10 k-points, bands at 41 k-points) to 21 s (12 k-points, bands at 66 k-points) on 16 vCPUs (AMD EPYC), summing to 69 s.", "HSE06 single point with band energies (23 atoms, 6 k-points, bands at 3 k-points, cell with vacuum): 14 s on 32 vCPUs (AMD EPYC).", "HSE06 single point with band energies (23 atoms, 32 k-points, bands at 2 k-points): 24 s on 16 vCPUs (AMD EPYC).", "r²SCAN+rVV10+SOC single point with band energies (23 atoms, 8 k-points, bands at 16 k-points, cell with vacuum): 37 s on 16 vCPUs (AMD EPYC).", "Together these used 77 vCPU-minutes."]}}